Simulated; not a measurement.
{"formula": "V2NiPd9", "space_group": "P4/mmm", "property": "magnetic ground state among collinear orders", "method": {"name": "r²SCAN", "program": "dft", "known_error": "On metals of V to Ni other than oxides and halides in our tests, it told rightly whether a magnet has a net moment or is an antiferromagnet in 82 of 96, made strong magnets' net moments 14% too large on average, and gave moments to 13 of 22 that have no magnetic order. Its competing phases and elements may have used any of our builds. Put on one zero, their energies agreed within 0.13 meV per atom in nine of ten, but about one magnetic run in fifty ended in another state."}, "notes": ["The moments are spins alone, and a site's is that within a sphere whose radius is about 0.4 of its atom's shortest bond.", "Plain r²SCAN's moments in the antiferromagnetic metals that we tested were about right where the measured ones are large, but 1 to 2 μB too high where those are about 2 μB or less. Plain r²SCAN also gives moments, small or large, to many metals that have no magnetic order."], "caution": "Some of these results are doubtful; see the notes after them.", "values": {"magnetic_order": "antiferromagnetic", "kind_of_order_is_decided_in_this_method": true, "net_moment_μB_per_formula_unit": 0.0, "site_moments_μB": {"V": [1.65, -1.65], "Ni": [1.18, -1.18]}, "list_of_orders": [{"order": "the ground state's order (spins opposed in none of the Ni–V pairs at 3.80 Å, all of the V–V pairs at 3.85 Å and all at 4.04 Å)", "energy_meV_per_magnetic_atom": -24}, {"order": "spins opposed in none of the Ni–V pairs at 3.80 Å, all of the V–V pairs at 3.85 Å and none at 4.04 Å", "energy_meV_per_magnetic_atom": -12.2}, {"order": "spins opposed in none of the Ni–V pairs at 3.80 Å, none of the V–V pairs at 3.85 Å and all at 4.04 Å", "energy_meV_per_magnetic_atom": -7.1}, {"order": "spins opposed in all of the Ni–V pairs at 3.80 Å, all of the V–V pairs at 3.85 Å and all at 4.04 Å", "energy_meV_per_magnetic_atom": -5.8}, {"order": "parallel spins", "energy_meV_per_magnetic_atom": 0}, {"order": "Ni opposed to V (spins opposed in all of the Ni–V pairs at 3.80 Å, none of the V–V pairs at 3.85 Å and none at 4.04 Å)", "energy_meV_per_magnetic_atom": 8.0}]}, "structure": {"cell": {"a": 3.854, "c": 11.639}, "sites": [["V", "2g", 0, 0, 0.3266], ["Ni", "1a", 0, 0, 0], ["Pd", "1c", 0.5, 0.5, 0], ["Pd", "2e", 0, 0.5, 0.5], ["Pd", "2h", 0.5, 0.5, 0.3344], ["Pd", "4i", 0, 0.5, 0.168]], "relaxed_in": "r²SCAN", "starting_structure": "a calculated one from the Alexandria database"}, "ground_state": {"method": "r²SCAN", "program": "dft", "energy_above_hull_meV_per_atom": 31}, "notes_on_the_results": {"notes": ["By their coarse meshes of k-points, the list's energies can be several meV off.", "Spins are parallel out to 3.80 Å, and opposed in all of the Ni–Ni pairs at 3.85 Å and in all of the V–V pairs at 3.85 Å.", "This is the lowest state found from 14 collinear starts. The list's distances and energies, per V or Ni atom, are from rougher runs with fewer k-points, on the structure relaxed from parallel spins. With the full k-points, and relaxed only where that promised a gain, this state lies 28 meV per V or Ni atom below parallel spins. Relaxing this order promised next to no gain, so its structure is the one to which the parallel start relaxed. The list leaves out further states, from −5.1 up."]}}